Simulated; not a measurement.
{"material": "amorphous SiO₂/largely crystalline HfO₂ with an oxide layer of 75% Ge and 25% Be", "family": "dipole layers between amorphous silica and largely crystalline hafnia", "design": {"dopant": "Ge", "codopant": "Be", "share": 25}, "added_cations_1e14_per_cm2": {"Be": 1.81, "Ge": 5.44}, "method": "Learned potentials made this structure. NEP89 quenched the two films, and PET-MAD relaxed them, and then, with every mass set to 25 u, melted the middle of the stack at 5000 K, held it at 3200 K for 4.5 ps, cooled it to 1400 K in 9 ps and then to 100 K, and relaxed it. r²SCAN at 500 eV (PAW, Γ point, dipole correction) then relaxed it for up to 12 steps, towards 0.12 eV/Å. Atoms tagged 0 stayed where the potentials put them, and those tagged 2 moved as one body. The undoped stacks' and crystalline oxides' values were calculated beforehand in the DFT code, with the same PAW files. A threshold shift is the vacuum step of a blank, which is the same stack with a layer of HfO₂, less this stack's.", "check_against_measurements": "This method missed its check: for six elements, differences between mean shifts were 0.32 V off, where 0.25 was allowed and predicting no change gives 0.44. That supports a large change's direction, and not its size. The other quantities are unchecked. No measured shift was compared for Be. No measured shift was compared for Ge.", "limits": "There is no silicon channel, gate metal or fixed charge, and the layer was put at the interface by hand. The potentials have no explicit long-range electrostatics. PET-MAD's energies favour large dipoles more than r²SCAN's do, so it probably exaggerates differences between layers. The slab's free faces can set its gap. The melt's height is fixed by an assumed volume for each oxide, which the added thickness mostly repeats.", "note": "This is one small glass. Its step scatters from glass to glass by 0.6 to 1.2 V, depending on the layer, so only the mean of many is a prediction. A state's shares are as the DFT code divides it among the atoms, and another division would give other shares.", "zero_of_the_shifts": "The blank only adds HfO₂ to HfO₂, which should shift nothing, yet its vacuum step lies 0.26 ± 0.05 V from that of the stack with no layer, for an unknown cause. So the zero of these shifts is unsure by about that much, and those from the blank were mostly more negative than the measured ones. This layer's mean shift is negative from the blank and positive from the stack with no layer, so the calculation doesn't show which way it moves a threshold.", "threshold_shift_of_all_cells_V": {"mean": -0.013, "standard_error": 0.083, "cells": 125, "mean_from_the_stack_with_no_layer": 0.26}, "r2SCAN": {"vacuum_step_hafnia_less_silica_eV": -2.103, "slab_gap_eV": 4.186, "highest_filled_state_shares": {"O": 0.95, "Si": 0.01, "Hf": 0.02, "Ge": 0.0, "Be": 0.01}, "lowest_empty_state_shares": {"O": 0.4, "Si": 0.0, "Hf": 0.57, "Ge": 0.02, "Be": 0.0}, "threshold_shift_V": 0.51, "largest_force_left_eV_per_angstrom": 0.05, "dopants": {"Be": {"effective_coordination_number": 2.85, "oxygen_bond_angstrom": 1.521, "share_of_its_oxygens_on_Si": 0.33, "share_of_its_oxygens_on_Hf": 0.5}, "Ge": {"effective_coordination_number": 3.95, "oxygen_bond_angstrom": 1.75, "share_of_its_oxygens_on_Si": 0.45, "share_of_its_oxygens_on_Hf": 0.35}}, "Si_O_Si_bridges": 41, "oxygens_on_one_Si": 14, "O_O_bonds": 0}, "structure_from_the_learned_potentials": {"cell_angstrom": [10.5, 10.5, 29.0], "elements": "O O O Si O O Si O O Si Si Si O O Si Si O Si O Si O Si Si Si O O Si O Si O O O Si Si O O Si O O Si O O Si O O O O O O O O O O Si O Si Si O O Si O O O O O O O O Si O O O O O O O Hf Hf Hf Hf Hf Hf O Hf O Hf O O O O Hf O Hf O O O Hf O O Hf O O O O O O Hf Hf O O O O Hf Hf O O O O O O O O O O Hf O O O O O Hf Hf Hf Hf O Hf O Hf O O O O O Hf Ge O Ge O Be Ge O Ge O O O Ge O Ge O O O O O O Be O", "tags": "1001000010000011101111011111001000101000010000101111001100011000011101012112222121111112122211222211221111112121212121112122212122112222121212211111111111111111111111", "positions_angstrom": [[2.777, 1.232, 12.832], [1.394, 6.51, 7.631], [8.62, 4.161, 5.373], [10.211, 7.834, 11.192], [8.257, 10.079, 8.913], [5.277, 7.773, 5.845], [3.845, 8.242, 6.413], [9.301, 0.424, 6.812], [5.099, 8.154, 10.527], [4.896, 7.31, 9.124], [1.675, 0.043, 8.999], [8.517, 4.153, 8.501], [9.757, 8.275, 7.545], [2.667, 0.768, 7.962], [9.714, 10.452, 14.254], [7.164, 5.387, 13.976], [2.219, 4.331, 10.779], [6.628, 7.547, 6.699], [4.087, 5.973, 9.579], [1.413, 0.806, 12.077], [4.132, 2.159, 10.23], [7.352, 8.368, 14.204], [4.367, 3.67, 6.416], [5.011, 8.734, 12.062], [0.472, 0.025, 13.182], [8.916, 6.964, 11.629], [8.711, 5.363, 11.419], [1.009, 7.777, 12.142], [2.022, 5.938, 6.248], [6.277, 7.185, 8.266], [8.65, 9.266, 13.811], [3.202, 4.806, 6.282], [3.911, 0.792, 6.951], [8.727, 9.536, 7.463], [6.39, 2.717, 9.975], [3.847, 7.892, 8.017], [2.4, 7.43, 12.863], [3.892, 2.138, 5.993], [4.679, 3.568, 8.005], [0.535, 7.675, 8.351], [0.061, 2.708, 6.542], [7.523, 4.978, 12.442], [7.195, 4.681, 6.044], [7.486, 8.92, 6.631], [1.434, 8.998, 8.595], [0.747, 5.16, 5.531], [6.634, 9.009, 15.535], [3.81, 9.864, 6.17], [0.119, 7.113, 9.789], [9.77, 9.36, 11.056], [6.239, 8.251, 12.998], [2.22, 2.492, 15.729], [7.202, 4.192, 7.582], [10.064, 4.243, 6.193], [7.798, 6.82, 14.433], [3.559, 5.246, 10.926], [5.148, 2.332, 8.934], [7.341, 6.294, 5.982], [0.371, 0.977, 8.798], [5.266, 2.9, 11.206], [1.856, 0.092, 10.645], [2.702, 7.331, 5.659], [9.688, 4.899, 7.644], [8.979, 2.593, 8.618], [5.714, 4.137, 5.566], [3.195, 6.273, 12.091], [10.041, 6.936, 19.693], [8.324, 4.902, 9.916], [9.943, 1.676, 7.666], [3.54, 8.594, 12.805], [5.21, 1.019, 7.947], [5.168, 10.342, 12.018], [10.052, 0.726, 23.627], [4.489, 0.792, 14.9], [9.848, 1.616, 19.345], [1.303, 3.12, 21.611], [3.055, 4.537, 22.092], [1.302, 1.874, 23.199], [8.308, 7.119, 23.202], [10.083, 5.439, 18.098], [6.555, 4.538, 22.091], [8.189, 2.777, 19.549], [5.046, 3.399, 15.536], [8.334, 8.146, 19.438], [1.457, 9.401, 17.944], [3.079, 0.219, 18.368], [3.427, 7.007, 19.238], [8.314, 8.368, 21.619], [10.02, 2.149, 16.684], [1.304, 5.647, 21.811], [10.055, 9.783, 22.105], [1.306, 8.369, 21.618], [1.172, 2.72, 19.565], [6.445, 6.978, 19.4], [10.058, 8.415, 23.581], [3.054, 8.417, 23.575], [8.304, 1.872, 23.197], [3.052, 3.17, 23.567], [8.395, 6.567, 17.903], [6.702, 5.397, 18.169], [10.053, 3.168, 23.572], [4.803, 0.399, 21.808], [10.086, 9.438, 19.73], [8.194, 9.55, 17.883], [6.653, 9.397, 20.078], [4.249, 1.69, 17.568], [4.994, 8.345, 19.55], [2.951, 5.315, 18.27], [4.806, 5.651, 21.804], [1.296, 6.53, 18.06], [6.552, 3.168, 23.563], [6.624, 4.283, 19.977], [3.052, 9.785, 22.101], [8.307, 2.488, 15.749], [3.059, 5.974, 23.62], [6.502, 1.757, 19.446], [8.306, 0.395, 21.812], [10.061, 4.196, 19.872], [1.305, 3.887, 17.919], [2.875, 4.236, 19.971], [3.054, 0.729, 23.623], [5.633, 6.136, 16.652], [1.302, 0.397, 21.814], [4.801, 3.125, 21.608], [6.553, 9.786, 22.1], [4.78, 4.334, 18.194], [6.556, 5.975, 23.619], [1.441, 1.35, 17.942], [8.31, 3.12, 21.61], [8.306, 5.648, 21.808], [10.22, 0.133, 17.733], [4.828, 2.796, 19.491], [4.802, 1.875, 23.193], [4.807, 7.121, 23.198], [10.054, 5.973, 23.624], [10.055, 4.535, 22.096], [5.101, 9.614, 17.855], [1.306, 7.12, 23.203], [0.116, 5.295, 16.012], [6.557, 8.417, 23.572], [3.148, 9.468, 19.957], [4.805, 8.373, 21.616], [6.551, 0.728, 23.621], [1.263, 8.049, 19.455], [3.888, 2.151, 15.886], [0.654, 2.212, 11.762], [6.687, 10.004, 16.975], [5.514, 5.544, 14.004], [1.096, 2.56, 16.794], [4.445, 0.944, 13.151], [8.181, 3.911, 17.83], [4.787, 5.126, 15.522], [10.097, 4.698, 11.862], [7.698, 4.222, 14.965], [8.888, 1.366, 14.254], [1.084, 3.868, 12.046], [10.17, 10.137, 15.798], [1.502, 5.426, 15.002], [1.997, 6.999, 14.373], [5.458, 2.304, 12.684], [4.839, 4.419, 11.43], [7.078, 1.17, 16.615], [1.659, 4.295, 13.657], [3.079, 1.648, 19.821], [8.916, 10.045, 10.158], [3.055, 5.282, 16.044]]}, "structure_after_r2SCAN": {"cell_angstrom": [10.5, 10.5, 29.0], "elements": "O O O Si O O Si O O Si Si Si O O Si Si O Si O Si O Si Si Si O O Si O Si O O O Si Si O O Si O O Si O O Si O O O O O O O O O O Si O Si Si O O Si O O O O O O O O Si O O O O O O O Hf Hf Hf Hf Hf Hf O Hf O Hf O O O O Hf O Hf O O O Hf O O Hf O O O O O O Hf Hf O O O O Hf Hf O O O O O O O O O O Hf O O O O O Hf Hf Hf Hf O Hf O Hf O O O O O Hf Ge O Ge O Be Ge O Ge O O O Ge O Ge O O O O O O Be O", "tags": "1001000010000011101111011111001000101000010000101111001100011000011101012112222121111112122211222211221111112121212121112122212122112222121212211111111111111111111111", "positions_angstrom": [[3.012, 1.16, 12.738], [1.394, 6.51, 7.631], [8.62, 4.161, 5.373], [10.311, 7.801, 11.201], [8.257, 10.079, 8.913], [5.277, 7.773, 5.845], [3.845, 8.242, 6.413], [9.301, 0.424, 6.812], [5.147, 8.068, 10.528], [4.896, 7.31, 9.124], [1.675, 0.043, 8.999], [8.517, 4.153, 8.501], [9.757, 8.275, 7.545], [2.667, 0.768, 7.962], [9.953, 10.212, 14.103], [7.472, 5.169, 13.95], [2.401, 4.188, 10.633], [6.628, 7.547, 6.699], [4.157, 5.923, 9.514], [1.619, 0.731, 12.038], [4.22, 2.143, 10.277], [7.608, 8.151, 14.05], [4.367, 3.67, 6.416], [5.172, 8.602, 12.059], [0.743, -0.136, 13.105], [9.059, 6.881, 11.681], [8.916, 5.289, 11.378], [1.133, 7.774, 12.132], [2.022, 5.938, 6.248], [6.277, 7.185, 8.266], [8.894, 9.046, 13.624], [3.202, 4.806, 6.282], [3.911, 0.792, 6.951], [8.727, 9.536, 7.463], [6.454, 2.733, 9.888], [3.847, 7.892, 8.017], [2.518, 7.351, 12.826], [3.892, 2.138, 5.993], [4.679, 3.568, 8.005], [0.535, 7.675, 8.351], [0.061, 2.708, 6.542], [7.851, 4.717, 12.446], [7.195, 4.681, 6.044], [7.486, 8.92, 6.631], [1.434, 8.998, 8.595], [0.747, 5.16, 5.531], [6.921, 8.791, 15.385], [3.81, 9.864, 6.17], [0.173, 7.083, 9.791], [9.85, 9.318, 11.02], [6.438, 8.054, 12.904], [2.584, 2.183, 15.524], [7.202, 4.192, 7.582], [10.064, 4.243, 6.193], [8.079, 6.624, 14.348], [3.673, 5.174, 10.848], [5.148, 2.332, 8.934], [7.341, 6.294, 5.982], [0.371, 0.977, 8.798], [5.415, 2.901, 11.17], [1.988, 0.042, 10.6], [2.702, 7.331, 5.659], [9.688, 4.899, 7.644], [8.979, 2.593, 8.618], [5.714, 4.137, 5.566], [3.225, 6.186, 11.996], [10.448, 6.452, 19.472], [8.374, 4.918, 9.906], [9.943, 1.676, 7.666], [3.718, 8.466, 12.832], [5.21, 1.019, 7.947], [5.398, 10.193, 11.928], [10.472, 0.171, 23.387], [4.828, 0.518, 14.709], [10.252, 1.125, 19.117], [1.723, 2.564, 21.371], [3.476, 3.981, 21.852], [1.723, 1.319, 22.959], [8.729, 6.563, 22.962], [10.473, 4.986, 17.918], [6.975, 3.982, 21.851], [8.583, 2.268, 19.317], [5.364, 3.118, 15.367], [8.734, 7.66, 19.2], [1.845, 8.953, 17.715], [3.478, -0.256, 18.135], [3.82, 6.51, 19.079], [8.734, 7.813, 21.379], [10.408, 1.787, 16.492], [1.725, 5.092, 21.572], [10.476, 9.227, 21.865], [1.726, 7.813, 21.378], [1.59, 2.24, 19.32], [6.837, 6.472, 19.206], [10.479, 7.86, 23.341], [3.474, 7.862, 23.335], [8.724, 1.316, 22.957], [3.473, 2.614, 23.327], [8.771, 6.108, 17.7], [7.076, 4.935, 17.947], [10.474, 2.612, 23.332], [5.224, -0.157, 21.568], [10.49, 8.938, 19.519], [8.582, 9.133, 17.693], [7.061, 8.88, 19.842], [4.634, 1.268, 17.358], [5.393, 7.849, 19.313], [3.371, 4.86, 18.065], [5.226, 5.096, 21.564], [1.711, 6.061, 17.862], [6.972, 2.613, 23.323], [7.042, 3.778, 19.734], [3.472, 9.23, 21.861], [8.667, 2.238, 15.664], [3.479, 5.419, 23.38], [6.902, 1.245, 19.25], [8.726, -0.16, 21.572], [10.472, 3.687, 19.665], [1.71, 3.456, 17.712], [3.296, 3.707, 19.735], [3.474, 0.173, 23.383], [5.824, 5.813, 16.622], [1.722, -0.159, 21.574], [5.222, 2.569, 21.368], [6.974, 9.23, 21.86], [5.185, 3.84, 17.985], [6.976, 5.419, 23.379], [1.854, 0.91, 17.684], [8.73, 2.564, 21.37], [8.727, 5.092, 21.568], [10.62, -0.304, 17.523], [5.227, 2.287, 19.255], [5.223, 1.319, 22.953], [5.227, 6.566, 22.958], [10.475, 5.417, 23.384], [10.476, 3.979, 21.856], [5.489, 9.229, 17.695], [1.726, 6.564, 22.963], [0.412, 4.922, 15.853], [6.977, 7.861, 23.332], [3.539, 8.957, 19.712], [5.225, 7.818, 21.376], [6.972, 0.173, 23.381], [1.682, 7.577, 19.216], [4.24, 1.839, 15.723], [0.798, 2.106, 11.758], [7.077, 9.697, 16.858], [5.826, 5.351, 13.92], [1.469, 2.164, 16.585], [4.683, 0.834, 12.996], [8.59, 3.458, 17.633], [5.079, 4.838, 15.379], [10.365, 4.678, 11.669], [7.958, 4.037, 15.002], [9.134, 1.121, 14.128], [1.284, 3.754, 11.905], [10.446, 9.782, 15.602], [1.786, 5.193, 14.86], [2.137, 6.83, 14.32], [5.684, 2.219, 12.594], [4.974, 4.414, 11.425], [7.507, 0.868, 16.55], [1.924, 4.104, 13.502], [3.483, 1.12, 19.608], [8.967, 9.994, 10.133], [3.349, 4.99, 15.844]]}, "run_times": ["melt and quench of 2 cells with the learned potential PET-MAD, 64 runs (166 atoms): 2,776 to 7,722 s each on 4 vCPUs (AMD EPYC, Intel Xeon).", "r²SCAN relaxation, 128 runs (166 atoms): 108 to 814 s each on 16 vCPUs (AMD EPYC, Intel Xeon).", "HSE06 single point, 4 runs (166 atoms): 473 to 689 s each on 16 vCPUs (AMD EPYC)."]}